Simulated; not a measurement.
{"formula": "PtCuZn", "space_group": "Imm2", "property": "orbital make-up of the electronic states", "method": {"name": "r²SCAN, with Löwdin's projections of the states", "program": "our DFT code", "known_error": "In our tests on 61 crystals, our DFT code and VASP agreed within 0.05 eV on a centre and 1 point on a share nine times in ten, but another choice of orbitals often changes a share by 10 to 60% of itself, and typically moves a centre by 0.1 eV, or by 0.3 for an early metal's d and 0.7 for a metal's p."}, "notes": ["Our DFT code projects the states on free atoms' orbitals, made orthogonal by Löwdin's method, and our own script averages over energy, so counts and shares are approximate.", "A shell's centre is the mean energy of the middle 80% of its filled states, over all its element's atoms, and its marks are the means around their 10% and 90% points. Its count includes its share of the bonds, so a formally empty shell has one too.", "In our tests against measurement (in arXiv:1505.05245 and arXiv:2007.11150), r²SCAN put the d states of Zn and Cd 1.6 to 3.2 eV too high.", "Energies are from the Fermi level, and states are counted down to −12 eV, or −17 for Zn 3d. A shell may have gaps between its marks, so its centre is a mean and needn't be a level. Weight in a distant band can pull a mark far out, and the centre too.", "Densities of states are of both spins, and are converged to about 5%, except beside narrow peaks and in dips. Those at the Fermi level are averaged over about 0.1 eV, so beside a steep edge they take in its tail.", "These states are calculated without spin–orbit coupling, which would split Pt 5d."], "caution": "Some of these results are doubtful; see the notes after them.", "values": {"filled_shells": {"Pt 5d": {"electrons_per_atom": 9.3, "centre_eV": -3.32, "lower_mark_eV": -5.8, "upper_mark_eV": -1.3}, "Cu 3d": {"electrons_per_atom": 9.8, "centre_eV": -2.75, "lower_mark_eV": -4.3, "upper_mark_eV": -1.4}, "Zn 3d": {"electrons_per_atom": 10.0, "centre_eV": -7.49, "lower_mark_eV": -7.8, "upper_mark_eV": -6.5}}, "states_at_the_fermi_level_per_eV_per_atom": 0.29, "mean_states_per_eV_per_atom_in_ranges_from_the_fermi_level": {"−1.5 to 0 eV": 0.75, "−0.3 to 0 eV": 0.3, "0 to 0.3 eV": 0.26, "0 to 1.5 eV": 0.25}, "shares_at_the_fermi_level_percent": {"Pt 5d": 25, "Cu 3d": 13, "Zn 3d": 1, "the rest": 60}, "states_at_the_fermi_level_per_eV_per_atom_of_its_element": {"Pt 5d": 0.22, "Cu 3d": 0.11, "Zn 3d": 0.01}}, "structure": {"cell": {"a": 2.779, "b": 3.655, "c": 7.95}, "sites": [["Pt", "2a", 0, 0, 0], ["Cu", "2a", 0, 0, 0.3317], ["Zn", "2a", 0, 0, 0.6664]], "relaxed_in": "r²SCAN", "starting_structure": "a calculated one from the Alexandria database"}, "ground_state": {"method": "r²SCAN", "program": "our DFT code", "energy_above_hull_meV_per_atom": 68, "magnetic_order": "none"}, "notes_on_the_results": {"notes": ["Within 1.5 eV of the Fermi level the density of states, per eV and atom and averaged over about 0.1 eV, is highest (2.36) at −1.45 eV. Within 1.5 eV of the Fermi level it is lowest (0.24) at +0.40 eV.", "The rest of the states lies in shells that aren't named, such as most elements' outer s, or in no orbital, as between the atoms. At the Fermi level it is so large that the named shells are a poor description. Most metals' empty p shells aren't projected on, so their neighbours' counts and shares take in part of that weight."]}, "run_times": {"this_property": ["Our DFT code, r²SCAN single point with density of states (3 atoms, 13×13×13 k-mesh, 25×25×25 k-mesh for the density of states): 27 s on 16 vCPUs (AMD EPYC)."]}}